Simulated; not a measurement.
{"formula": "ScCo4Al8", "space_group": "I4/mmm", "property": "orbital make-up of the electronic states", "method": {"name": "r²SCAN, with Löwdin's projections of the states", "program": "our DFT code", "known_error": "In our tests on 61 crystals, our DFT code and VASP agreed within 0.05 eV on a centre and 1 point on a share nine times in ten, but another choice of orbitals often changes a share by 10 to 60% of itself, and typically moves a centre by 0.1 eV, or by 0.3 for an early metal's d and 0.7 for a metal's p."}, "notes": ["Our DFT code projects the states on free atoms' orbitals, made orthogonal by Löwdin's method, and our own script averages over energy, so counts and shares are approximate.", "A shell's centre is the mean energy of the middle 80% of its filled states, over all its element's atoms, and its marks are the means around their 10% and 90% points. Its count includes its share of the bonds, so a formally empty shell has one too.", "Energies are from the Fermi level, and states are counted down to −12 eV, or −17 for Sc 3d and Al 3p. A shell may have gaps between its marks, so its centre is a mean and needn't be a level. Weight in a distant band can pull a mark far out, and the centre too.", "Densities of states are of both spins, and are converged to about 5%, except beside narrow peaks and in dips. Those at the Fermi level are averaged over about 0.1 eV, so beside a steep edge they take in its tail.", "The rest of the states lies in shells that aren't named, such as most elements' outer s, or in no orbital, as between the atoms. Most metals' empty p shells aren't projected on, so their neighbours' counts and shares take in part of that weight.", "The d shell of Sc is wide enough to take in part of the neighbours' states, so its weight in the filled states and at the Fermi level can be too high.", "The remaining notes are on the crystal's structure and ground state.", "r²SCAN puts the magnetic metals Cr, Fe and Co too low in energy beside many of their compounds, so one that has been made can seem unstable, most of all where that element is among its competing phases."], "caution": "The crystal's structure or ground state is in some doubt; see the notes after the results.", "values": {"filled_shells": {"Sc 3d": {"electrons_per_atom": 2.0, "centre_eV": -2.07, "lower_mark_eV": -5.5, "upper_mark_eV": -0.3}, "Co 3d": {"electrons_per_atom": 8.0, "centre_eV": -2.0, "lower_mark_eV": -3.8, "upper_mark_eV": -0.6}, "Al 3p": {"electrons_per_atom": 2.3, "centre_eV": -4.01, "lower_mark_eV": -8.2, "upper_mark_eV": -1.0}}, "states_at_the_fermi_level_per_eV_per_atom": 0.54, "mean_states_per_eV_per_atom_in_ranges_from_the_fermi_level": {"−1.5 to 0 eV": 0.74, "−0.3 to 0 eV": 0.69, "0 to 0.3 eV": 0.47, "0 to 1.5 eV": 0.43}, "shares_at_the_fermi_level_percent": {"Co 3d": 55, "Al 3p": 28, "Sc 3d": 9, "the rest": 8}, "states_at_the_fermi_level_per_eV_per_atom_of_its_element": {"Sc 3d": 0.63, "Co 3d": 0.96, "Al 3p": 0.24}}, "structure": {"cell": {"a": 8.46, "c": 4.961}, "sites": [["Sc", "2a", 0, 0, 0], ["Co", "8f", 0.25, 0.25, 0.25], ["Al", "8i", 0.3386, 0, 0], ["Al", "8j", 0.28, 0.5, 0]], "relaxed_in": "r²SCAN", "starting_structure": "a calculated one from the Alexandria database"}, "ground_state": {"method": "r²SCAN", "program": "our DFT code", "energy_above_hull_meV_per_atom": 57, "magnetic_order": "antiferromagnetic", "kind_of_order_is_decided_in_this_method": false}, "notes_on_the_results": {"notes": ["Within 1.5 eV of the Fermi level the density of states, per eV and atom and averaged over about 0.1 eV, is highest (0.98) at −1.15 eV. Within 1.5 eV of the Fermi level it is lowest (0.34) at +1.05 eV.", "The remaining notes are on the crystal's structure and ground state.", "The magnetic order is undecided, since the lowest states are too close to rank with confidence. DFT often gives a metal weak moments that the real one lacks, so this one's may not be real."]}, "run_times": {"this_property": ["Our DFT code, r²SCAN single point with density of states (26 atoms, 250 k-points, 17×17×17 k-mesh for the density of states, spin-polarised): 8.2 min on 16 vCPUs (Intel Xeon)."]}}